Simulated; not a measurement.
{"formula": "LaRuAl3", "space_group": "P6_3/mmc", "property": "Mössbauer parameters", "of": {"nucleus": "99Ru"}, "method": {"name": "r²SCAN", "program": "dft", "known_error": "In our tests its isomer shifts missed 11 measured ones by 0.06 mm/s on average, of a range of 1.9."}, "notes": ["The parameters are for atoms at rest. Velocities are for the γ ray of 89.4 keV. The coupling is eQVzz, for the excited level's tabulated quadrupole moment Q of +231 mb (Stone, IAEA, INDC(NDS)-0833, 2021).", "The isomer shift is against Ru metal, from the density at the nucleus by a straight line that is fitted to the measured shifts of 11 sites. Four of those are complex ions, which we calculated in salts of our own choice. We haven't compared this nucleus's calculated couplings with measured ones."], "values": {"sites": {"Ru": {"isomer_shift_mm_per_s": -0.24, "quadrupole_coupling_mm_per_s": -0.23, "Vzz_1e21_V_per_m2": -2.93, "asymmetry": 0, "Vzz_axis": "along c"}}}, "structure": {"cell": {"a": 6.494, "c": 11.167}, "sites": [["La", "2a", 0, 0, 0], ["La", "2c", "1/3", "2/3", 0.25], ["Ru", "4f", "1/3", "2/3", 0.6236], ["Al", "6g", 0.5, 0, 0], ["Al", "6h", 0.8536, 0.7072, 0.25]], "relaxed_in": "r²SCAN", "starting_structure": "a calculated one from the Alexandria database"}, "ground_state": {"method": "r²SCAN", "program": "dft", "energy_above_hull_meV_per_atom": 76, "magnetic_order": "none"}, "notes_on_the_results": {"notes": ["By Löwdin's projections, Ru's d orbitals hold 7.71 electrons, and dxy + dx²−y² − (dxz + dyz)/2 − dz² is +0.09, with z along the axis of Vzz. These counts move charge from anions to cations, so they compare only between sites with like neighbours, and to about 0.03 electron. A positive imbalance makes Vzz more positive, but uneven p orbitals, which aren't counted, often outweigh it."]}, "run_times": {"this_property": ["r²SCAN single point with electric field gradients, 2 runs (20 atoms): 7 s (320 k-points) and 14 s (600 k-points) on 16 vCPUs.", "r²SCAN single point (20 atoms, 320 k-points): 19 s on 16 vCPUs (Intel Xeon).", "Together these used 11 vCPU-minutes."]}}